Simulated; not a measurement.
{"formula": "MoS2", "space_group": "P-6m2", "property": "Bader charges", "method": {"name": "r²SCAN+rVV10, with Bader's analysis of the density", "program": "our DFT code", "known_error": "In our tests on over 100 crystals, our DFT code's and VASP's mean charges of an element differed by 0.01 e in the median, and by about 0.3 e at most, in perchlorates, where our DFT code's match a calculation with all the electrons."}, "notes": ["A Bader charge is not an oxidation state: in a salt it's usually smaller, and in an alloy it also counts how the atoms share the space.", "Our own script averages the atoms' charges, and gives any maximum of the density on a bond between two like atoms of a non-metal or metalloid to those atoms.", "The remaining notes are on the crystal's structure and ground state.", "The gap in r²SCAN+rVV10 is typically 20 to 30% too narrow, by our tests."], "values": {"mean_charges_e": {"Mo": 1.31, "S": -0.66}, "mean_basin_volumes_Å3": {"Mo": 12.4, "S": 21.8}}, "structure": {"cell": {"a": 3.172, "c": 19.241}, "sites": [["Mo", "1a", 0, 0, 0], ["Mo", "2h", "1/3", "2/3", 0.3232], ["S", "2g", 0, 0, 0.2423], ["S", "2g", 0, 0, 0.404], ["S", "2h", "1/3", "2/3", 0.0809]], "relaxed_in": "r²SCAN+rVV10", "starting_structure": "a calculated one from the Alexandria database"}, "ground_state": {"method": "r²SCAN+rVV10", "program": "our DFT code", "energy_above_hull_meV_per_atom": 8, "magnetic_order": "none"}, "notes_on_the_results": {"notes": ["The remaining notes are on the crystal's structure and ground state.", "The crystal lies 8 meV per atom above another structure of this formula, a measured one (COD 1531960) in space group P6_3/mmc."]}, "run_times": {"this_property": ["Our DFT code, r²SCAN+rVV10 single point with Bader charges (9 atoms, 288 k-points): 20 s on 4 vCPUs (AMD EPYC)."]}}